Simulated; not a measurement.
{"formula": "YTaO4", "space_group": "C2/c", "property": "point defect", "of": {"defect": "Mg on Y's site"}, "method": {"name": "DD-RSH-CAM supercell at one k-point, with the atoms held where r²SCAN left them after a search in PBEsol, and corrected for its size", "program": "VASP 6.6.1, with our DFT code for the band gap and the permittivities, and pydefect 0.10.1 for the correction", "known_error": "Four deep acceptors' levels were 0.4 to 1.2 eV deeper than measured."}, "notes": ["Charges from +3 to −1 were calculated, in a supercell of 60 atoms whose images lie 9.8 Å apart. There, at one mean-value k-point, away from Γ, VASP relaxed 17 defect structures with PBEsol, and then, with r²SCAN, the best at each charge that the defect held. A relaxation stops, often at its first step in the second functional, once it is predicted to gain under 4 meV more in the first or 8 meV in the second, and that gain is counted. One that runs out of steps may have up to 50 meV left. The size correction (after Kumagai and Oba) uses a static permittivity of 13 to 29 by axis.", "This Mg has no valence electron left to give once the defect's charge is −1, so at +3 the further holes are on the host's atoms, some of which may have formed a new bond. Only the nearest neighbours are listed, so longer bonds may be left out.", "The remaining notes are on the crystal's structure and ground state.", "In a wide-gap oxide of Ti, V, Nb, Ta, Mo or W, the gap in r²SCAN is typically 0 to 15% below the measured edge of absorption, by our tests."], "caution": "Some of these results are doubtful; see the notes after them.", "structure": {"cell": {"a": 6.99, "b": 10.966, "c": 5.06, "beta": 130.65}, "sites": [["Y", "4e", 0, 0.1314, 0.25], ["Ta", "4e", 0, 0.6018, 0.25], ["O", "8f", 0.1575, 0.2903, 0.6607], ["O", "8f", 0.2426, 0.4686, 0.2118]], "relaxed_in": "r²SCAN", "starting_structure": "a calculated one from the Materials Project"}, "values": {"host_band_gap_eV": 6.98, "stable_charges": [3, 2, -1], "transition_levels": [{"charges": "+3/+2", "above_valence_band_eV": 1.77, "below_conduction_band_eV": 5.21}, {"charges": "+2/-1", "above_valence_band_eV": 1.81, "below_conduction_band_eV": 5.17}]}, "ground_state": {"method": "r²SCAN", "program": "our DFT code", "energy_above_hull_meV_per_atom": 0, "magnetic_order": "none"}, "notes_on_the_results": {"notes": ["VASP then ran DD-RSH-CAM on five of the defect's structures and on the perfect cell, with the atoms held. Those are the states that were stable in r²SCAN or might become so, and the hybrid hasn't tested any other charge. The valence-band top is the perfect cell's highest level, moved by r²SCAN's step from its k-point to the true top, and the gap of 7.0 eV is DD-RSH-CAM's by our DFT code. These values leave out spin–orbit coupling, which hardly changes the ground state's gap. DD-RSH-CAM's share of exact exchange falls from 100% at short range to 23% at long range, which is the inverse of the crystal's electronic permittivity, and is half way between at 0.3 Å. Where a band edge is made of d levels whose shell isn't full, DD-RSH-CAM's gap can be far too wide: by 1 to 3 eV in the monoxides from MnO to NiO (Liu et al., 2020, J. Phys.: Condens. Matter 32, 015502). In our tests it is 0.7 eV too wide in TiO₂, whose shell is empty, and in LiCoO₂, whose cobalt has no moment, it is 6.5 eV where HSE06 gives 4.2.", "As the Fermi level rises through the gap, the defect's charge goes from +3 to +2, then −1. (+3/+2) lies 1.77 eV above the valence-band top and 5.21 eV below the conduction-band bottom. (+2/−1) lies 1.81 eV above the valence-band top and 5.17 eV below the conduction-band bottom. It takes more than one electron at once (negative U), and there the charge +1 lies 0.59 eV higher and 0 lies 0.28 eV higher.", "Counting from the valence-band top, the study from r²SCAN's energies, in HSE06's gap of 5.7 eV, has (+3/0) unsettled at 0.87 eV; (0/−1) at 0.89 eV. That puts (0/−1) 4.82 eV below HSE06's conduction-band bottom. That study's energy at a charge of 0 isn't plain r²SCAN's, whose self-interaction tends to spread a carrier. The trapped hole's energy is taken from its orbital, as calculated in the same structure without that carrier.", "At a charge of −1, it has 6 O at 2.11 to 2.45 Å, where Y had 8 O at 2.29 to 2.45 Å (of which 2 O are now 2.81 Å away), and lies 0.3 Å off the site. At a charge of +2, with one unpaired electron and 91% of the atoms' spin on two O, it has 6 O at 2.00 to 2.30 Å, where Y had 8 O at 2.29 to 2.45 Å (of which 2 O are now 2.93 to 2.96 Å away), and lies 0.6 Å off the site, and one O atom has moved 1.7 Å off its site. At a charge of +3, it has 6 O at 2.00 to 2.22 Å, where Y had 8 O at 2.29 to 2.45 Å (of which 2 O are now 2.75 to 3.00 Å away), and lies 0.7 Å off the site, and one O atom has moved 1.9 Å off its site.", "At a charge of +2, DD-RSH-CAM leaves a force of 3.1 eV/Å, net of any in the perfect cell, on an atom, so that state might gain up to some tenths of an eV by relaxing. With self-interaction taken out, the study in r²SCAN traps a hole 0.89 eV from the valence-band top, at a charge of 0. Methods can differ by half an eV or more on such a carrier, even on one structure.", "Another form of this crystal is 4 meV per atom lower, so this one may be unstable to a distortion that this supercell can't hold."]}, "run_times": {"this_property": ["Our DFT code, r²SCAN DFPT permittivity and Born charges with their ground state (12 atoms, 75 k-points, further k-points of its own for the field's response): 6 s on 16 vCPUs (AMD EPYC).", "Our DFT code, RPA@r²SCAN dielectric matrix at one q-point with its ground state (12 atoms, 4 k-points, 1,321 empty bands, 150 eV screening cutoff): 15 s on 16 vCPUs (AMD EPYC).", "Our DFT code, DD-RSH-CAM single point (12 atoms, 45 k-points): 22 s on 16 vCPUs (AMD EPYC).", "Our DFT code, DD-RSH-CAM's screened stand-in single point with band energies (12 atoms, 45 k-points, bands at 4 k-points): 56 s on 16 vCPUs (Intel Xeon).", "Our DFT code, r²SCAN single point (12 atoms, 75 k-points): 8 s on 4 vCPUs (AMD EPYC).", "Our DFT code, HSE06 single point with band energies (12 atoms, 45 k-points, bands at 4 k-points): 39 s on 16 vCPUs (AMD EPYC).", "Our DFT code, r²SCAN single point with band energies (12 atoms, 147 k-points, bands at 4 k-points): 11 s on 4 vCPUs (AMD EPYC).", "Our DFT code, r²SCAN DFPT Γ-point phonons, permittivity and Born charges with their ground state (12 atoms, 75 k-points, further k-points of its own for the field's response): 18 s on 16 vCPUs (AMD EPYC).", "pydefect, finite-size charge corrections, 31 runs: 2 to 3 s each on 4 vCPUs (AMD EPYC), summing to 69 s.", "Its runs, timed or not, include those on the perfect crystal, and the semilocal search for the defect's structures."]}}